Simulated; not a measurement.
{"material": "amorphous SiO₂/largely crystalline HfO₂ with an oxide layer of 75% Ti and 25% Be", "family": "dipole layers between amorphous silica and largely crystalline hafnia", "design": {"dopant": "Ti", "codopant": "Be", "share": 25}, "added_cations_1e14_per_cm2": {"Be": 1.81, "Ti": 5.44}, "method": "Learned potentials made this structure. NEP89 quenched the two films, and PET-MAD relaxed them, and then, with every mass set to 25 u, melted the middle of the stack at 5000 K, held it at 3200 K for 4.5 ps, cooled it to 1400 K in 9 ps and then to 100 K, and relaxed it. r²SCAN at 500 eV (PAW, Γ point, dipole correction) then relaxed it for up to 12 steps, towards 0.12 eV/Å. Atoms tagged 0 stayed where the potentials put them, and those tagged 2 moved as one body. The undoped stacks' and crystalline oxides' values were calculated beforehand in the DFT code, with the same PAW files. A threshold shift is the vacuum step of a blank, which is the same stack with a layer of HfO₂, less this stack's.", "check_against_measurements": "This method missed its check: for six elements, differences between mean shifts were 0.32 V off, where 0.25 was allowed and predicting no change gives 0.44. That supports a large change's direction, and not its size. The other quantities are unchecked. No measured shift was compared for Be. Measured with Ti alone, in other stacks: about +0.25 V for 1 nm of its oxide (Maeng et al., Applied Physics Letters 96, 082905, 2010).", "limits": "There is no silicon channel, gate metal or fixed charge, and the layer was put at the interface by hand. The potentials have no explicit long-range electrostatics. PET-MAD's energies favour large dipoles more than r²SCAN's do, so it probably exaggerates differences between layers. The slab's free faces can set its gap. The melt's height is fixed by an assumed volume for each oxide, which the added thickness mostly repeats.", "note": "This is one small glass. Its step scatters from glass to glass by 0.6 to 1.2 V, depending on the layer, so only the mean of many is a prediction. A state's shares are as the DFT code divides it among the atoms, and another division would give other shares.", "zero_of_the_shifts": "The blank only adds HfO₂ to HfO₂, which should shift nothing, yet its vacuum step lies 0.26 ± 0.05 V from that of the stack with no layer, for an unknown cause. So the zero of these shifts is unsure by about that much, and those from the blank were mostly more negative than the measured ones. This layer's mean shift is negative from the blank and positive from the stack with no layer, so the calculation doesn't show which way it moves a threshold.", "threshold_shift_of_all_cells_V": {"mean": -0.066, "standard_error": 0.066, "cells": 126, "mean_from_the_stack_with_no_layer": 0.199}, "r2SCAN": {"vacuum_step_hafnia_less_silica_eV": -1.736, "slab_gap_eV": 3.42, "highest_filled_state_shares": {"O": 0.93, "Si": 0.02, "Hf": 0.01, "Ti": 0.05, "Be": 0.0}, "lowest_empty_state_shares": {"O": 0.21, "Si": 0.0, "Hf": 0.02, "Ti": 0.76, "Be": 0.01}, "threshold_shift_V": -0.159, "largest_force_left_eV_per_angstrom": 0.068, "dopants": {"Be": {"effective_coordination_number": 3.09, "oxygen_bond_angstrom": 1.584, "share_of_its_oxygens_on_Si": 0.71, "share_of_its_oxygens_on_Hf": 0.14}, "Ti": {"effective_coordination_number": 4.05, "oxygen_bond_angstrom": 1.866, "share_of_its_oxygens_on_Si": 0.43, "share_of_its_oxygens_on_Hf": 0.43}}, "Si_O_Si_bridges": 42, "oxygens_on_one_Si": 12, "O_O_bonds": 0}, "structure_from_the_learned_potentials": {"cell_angstrom": [10.5, 10.5, 29.0], "elements": "O O O O Si Si O Si Si Si Si O O Si O O O O Si O O O Si O O O Si Si O Si Si Si Si O O O O Si O O O Si O Si O O O O Si O O O O O O Si Si O Si O O O O O Si O O O O Si O O Hf O O O O O O O O O O O O O O Hf O Hf O Hf O O Hf O O O O O Hf Hf O Hf O O O O O Hf O Hf Hf Hf O Hf O Hf O Hf O O O O O O Hf Hf Hf O Hf O O O Hf Hf Hf O O O O Hf Hf O O Ti O Ti O O O O O Be O Ti O O O O O O Ti Ti Ti Be", "tags": "1110011010111111010010010010010001010111011110111000001101001110101001011121111211222112221122121211212122222221122212121212111222121121211211121111111111111111111111", "positions_angstrom": [[2.708, 3.858, 13.636], [3.007, 9.783, 16.182], [4.001, 6.355, 10.953], [1.158, 9.436, 7.513], [10.282, 9.322, 8.319], [6.335, 6.646, 12.721], [9.863, 7.721, 14.7], [3.871, 9.848, 6.827], [8.692, 3.867, 14.264], [7.702, 5.45, 6.778], [3.319, 1.771, 10.412], [2.247, 8.097, 10.566], [9.977, 7.478, 12.068], [9.289, 6.88, 13.446], [5.233, 7.806, 13.005], [9.671, 1.927, 12.011], [6.388, 6.367, 6.579], [0.416, 9.95, 12.418], [8.786, 3.986, 9.172], [4.925, 8.612, 6.657], [10.326, 4.255, 9.598], [4.45, 1.598, 9.148], [5.206, 7.167, 7.34], [7.238, 1.363, 11.403], [5.641, 7.363, 8.905], [8.546, 9.056, 5.739], [3.182, 9.358, 9.974], [4.771, 2.083, 7.635], [7.656, 3.997, 6.044], [1.365, 4.316, 10.064], [1.164, 9.407, 5.901], [3.706, 4.853, 8.235], [9.131, 0.048, 6.142], [4.996, 4.85, 9.257], [3.899, 6.18, 7.3], [7.994, 3.611, 10.483], [9.299, 10.493, 7.772], [8.219, 2.595, 11.702], [5.894, 10.183, 12.649], [4.598, 9.124, 10.729], [9.624, 7.906, 7.858], [9.941, 9.035, 11.492], [3.252, 9.658, 12.939], [7.407, 0.067, 12.346], [2.56, 0.288, 10.564], [0.422, 7.996, 5.493], [2.097, 2.854, 10.218], [6.527, 6.268, 11.152], [5.334, 6.234, 10.061], [3.931, 3.467, 7.403], [6.352, 2.299, 7.503], [4.395, 0.877, 6.592], [0.125, 0.099, 5.435], [2.744, 9.601, 5.642], [8.381, 9.498, 11.62], [3.101, 2.319, 13.391], [9.46, 7.758, 6.223], [2.569, 6.682, 13.116], [7.792, 2.586, 6.849], [8.871, 6.288, 6.003], [7.706, 7.246, 13.325], [5.944, 0.899, 17.638], [6.744, 6.489, 16.181], [8.246, 1.367, 5.86], [4.661, 9.206, 12.371], [8.867, 2.793, 8.061], [3.876, 2.089, 11.926], [2.251, 5.004, 8.934], [7.91, 5.144, 8.384], [2.515, 6.687, 11.496], [3.472, 9.816, 8.415], [10.355, 9.265, 9.926], [1.946, 2.593, 18.394], [3.282, 6.031, 19.861], [1.533, 9.586, 23.562], [7.791, 3.433, 12.996], [10.451, 0.019, 15.09], [6.037, 4.289, 17.764], [2.836, 7.766, 18.077], [6.776, 6.088, 23.564], [5.754, 6.23, 19.407], [1.73, 1.371, 13.242], [1.848, 7.836, 21.745], [9.591, 9.591, 23.512], [9.588, 6.095, 23.519], [0.766, 4.151, 17.894], [1.88, 5.784, 15.888], [5.628, 0.838, 23.133], [4.378, 4.345, 21.552], [8.22, 6.091, 22.043], [0.53, 2.584, 19.85], [4.425, 7.887, 19.382], [4.378, 0.838, 21.547], [7.104, 4.34, 21.749], [7.32, 5.981, 18.17], [7.103, 0.839, 21.748], [3.274, 4.232, 17.994], [4.334, 6.098, 23.51], [8.536, 6.044, 19.92], [8.528, 4.325, 17.996], [5.632, 4.34, 23.136], [4.682, 0.869, 19.429], [7.102, 7.84, 21.751], [4.664, 4.388, 19.414], [1.851, 0.838, 21.745], [9.63, 0.839, 21.558], [9.59, 2.589, 23.514], [6.777, 9.59, 23.565], [1.849, 4.342, 21.739], [2.966, 9.587, 22.029], [4.335, 9.59, 23.502], [9.92, 0.833, 19.465], [1.969, 9.687, 18.014], [0.386, 0.838, 23.14], [9.629, 4.342, 21.56], [5.628, 7.839, 23.137], [8.028, 0.356, 13.836], [0.386, 4.338, 23.14], [0.834, 0.938, 17.923], [0.383, 7.836, 23.143], [0.472, 6.266, 19.176], [1.532, 6.084, 23.563], [8.494, 9.65, 19.879], [1.533, 2.591, 23.556], [8.47, 0.906, 18.014], [5.826, 2.593, 19.648], [7.273, 2.621, 18.227], [2.969, 6.089, 22.031], [8.218, 9.59, 22.041], [4.335, 2.59, 23.501], [9.918, 4.368, 19.45], [6.777, 2.589, 23.56], [4.352, 4.385, 15.522], [5.782, 9.645, 19.672], [8.22, 2.589, 22.039], [9.824, 7.935, 19.409], [2.967, 2.591, 22.027], [0.544, 9.562, 19.667], [8.495, 2.627, 19.89], [9.631, 7.836, 21.559], [8.236, 7.831, 18.118], [2.035, 5.849, 17.884], [7.224, 9.698, 18.196], [4.378, 7.838, 21.549], [3.282, 2.562, 19.938], [5.538, 7.957, 15.813], [5.519, 8.356, 17.61], [5.994, 4.892, 15.393], [3.898, 1.658, 14.684], [9.391, 5.301, 13.846], [7.949, 9.486, 16.138], [3.406, 1.1, 17.806], [1.48, 5.44, 11.222], [7.199, 10.232, 14.999], [5.9, 5.393, 13.631], [4.259, 0.48, 16.027], [4.217, 6.981, 15.41], [5.654, 9.884, 15.285], [3.238, 9.701, 19.744], [0.249, 8.616, 17.37], [7.582, 3.849, 15.47], [9.846, 2.74, 14.544], [10.334, 1.227, 13.63], [9.778, 9.084, 15.854], [3.019, 5.512, 14.553], [1.951, 10.37, 12.551]]}, "structure_after_r2SCAN": {"cell_angstrom": [10.5, 10.5, 29.0], "elements": "O O O O Si Si O Si Si Si Si O O Si O O O O Si O O O Si O O O Si Si O Si Si Si Si O O O O Si O O O Si O Si O O O O Si O O O O O O Si Si O Si O O O O O Si O O O O Si O O Hf O O O O O O O O O O O O O O Hf O Hf O Hf O O Hf O O O O O Hf Hf O Hf O O O O O Hf O Hf Hf Hf O Hf O Hf O Hf O O O O O O Hf Hf Hf O Hf O O O Hf Hf Hf O O O O Hf Hf O O Ti O Ti O O O O O Be O Ti O O O O O O Ti Ti Ti Be", "tags": "1110011010111111010010010010010001010111011110111000001101001110101001011121111211222112221122121211212122222221122212121212111222121121211211121111111111111111111111", "positions_angstrom": [[2.82, 4.113, 13.546], [3.421, 10.316, 16.038], [4.029, 6.378, 10.939], [1.158, 9.436, 7.513], [10.282, 9.322, 8.319], [6.483, 6.81, 12.669], [9.905, 7.909, 14.752], [3.871, 9.848, 6.827], [8.765, 4.029, 14.308], [7.702, 5.45, 6.778], [3.343, 1.853, 10.377], [2.298, 8.155, 10.534], [10.217, 7.648, 12.139], [9.412, 7.063, 13.459], [5.38, 7.975, 13.02], [9.844, 2.252, 11.972], [6.388, 6.367, 6.579], [0.566, 10.176, 12.333], [8.786, 3.986, 9.172], [4.925, 8.612, 6.657], [10.336, 4.275, 9.567], [4.45, 1.598, 9.148], [5.206, 7.167, 7.34], [7.462, 1.512, 11.247], [5.641, 7.363, 8.905], [8.546, 9.056, 5.739], [3.237, 9.408, 9.977], [4.771, 2.083, 7.635], [7.656, 3.997, 6.044], [1.356, 4.348, 10.069], [1.164, 9.407, 5.901], [3.706, 4.853, 8.235], [9.131, 0.048, 6.142], [4.999, 4.849, 9.262], [3.899, 6.18, 7.3], [8.04, 3.832, 10.556], [9.299, 10.493, 7.772], [8.324, 2.78, 11.731], [6.085, 10.312, 12.467], [4.664, 9.17, 10.702], [9.624, 7.906, 7.858], [10.124, 9.167, 11.478], [3.425, 9.856, 12.92], [7.593, 0.201, 12.162], [2.644, 0.348, 10.618], [0.422, 7.996, 5.493], [2.067, 2.868, 10.206], [6.56, 6.352, 11.12], [5.356, 6.238, 10.053], [3.931, 3.467, 7.403], [6.352, 2.299, 7.503], [4.395, 0.877, 6.592], [0.125, 0.099, 5.435], [2.744, 9.601, 5.642], [8.551, 9.596, 11.5], [3.25, 2.592, 13.256], [9.46, 7.758, 6.223], [2.678, 6.878, 13.049], [7.792, 2.586, 6.849], [8.871, 6.288, 6.003], [7.875, 7.462, 13.135], [6.224, 1.467, 17.264], [7.189, 7.074, 15.839], [8.246, 1.367, 5.86], [4.804, 9.358, 12.323], [8.867, 2.793, 8.061], [3.993, 2.317, 11.799], [2.251, 5.004, 8.934], [7.91, 5.144, 8.384], [2.548, 6.752, 11.442], [3.472, 9.816, 8.415], [10.498, 9.3, 9.902], [2.276, 3.332, 18.129], [3.645, 6.78, 19.631], [1.925, 10.355, 23.295], [7.838, 3.499, 13.087], [10.708, 0.213, 14.955], [6.291, 5.161, 17.479], [3.272, 8.477, 17.853], [7.168, 6.856, 23.297], [6.137, 6.914, 19.312], [1.905, 1.606, 13.167], [2.24, 8.604, 21.478], [9.983, 10.36, 23.245], [9.979, 6.864, 23.252], [1.07, 4.886, 17.664], [2.113, 6.29, 15.706], [6.02, 1.607, 22.866], [4.77, 5.114, 21.285], [8.612, 6.86, 21.775], [0.902, 3.317, 19.598], [4.821, 8.585, 19.161], [4.77, 1.607, 21.28], [7.496, 5.109, 21.482], [7.615, 6.847, 17.94], [7.495, 1.608, 21.481], [3.577, 5.013, 17.798], [4.726, 6.867, 23.243], [8.891, 6.853, 19.655], [8.813, 5.178, 17.733], [6.024, 5.108, 22.869], [5.031, 1.61, 19.125], [7.494, 8.608, 21.484], [5.004, 5.123, 19.177], [2.243, 1.607, 21.478], [10.022, 1.608, 21.291], [9.982, 3.358, 23.246], [7.169, 10.358, 23.297], [2.24, 5.111, 21.472], [3.358, 10.356, 21.761], [4.727, 10.359, 23.234], [10.259, 1.603, 19.188], [2.325, 10.402, 17.808], [0.777, 1.606, 22.872], [10.021, 5.111, 21.292], [6.02, 8.608, 22.87], [8.277, 0.6, 13.599], [0.778, 5.107, 22.873], [1.161, 1.655, 17.655], [0.775, 8.605, 22.876], [0.872, 6.968, 19.054], [1.924, 6.853, 23.296], [8.856, 10.381, 19.598], [1.925, 3.36, 23.289], [8.766, 1.67, 17.751], [6.193, 3.32, 19.193], [7.672, 3.428, 17.781], [3.36, 6.858, 21.764], [8.61, 10.358, 21.774], [4.727, 3.359, 23.234], [10.236, 5.116, 19.183], [7.169, 3.358, 23.293], [4.506, 4.546, 15.415], [6.115, 10.361, 19.355], [8.612, 3.358, 21.772], [10.248, 8.657, 19.172], [3.359, 3.36, 21.759], [0.898, 10.334, 19.424], [8.87, 3.416, 19.561], [10.022, 8.605, 21.291], [8.768, 8.566, 17.762], [2.358, 6.62, 17.683], [7.596, 10.423, 17.932], [4.769, 8.607, 21.282], [3.66, 3.299, 19.662], [5.852, 8.302, 15.636], [6.079, 8.724, 17.45], [6.033, 5.317, 15.46], [4.224, 2.016, 14.441], [9.428, 5.474, 13.861], [8.288, 10.138, 15.984], [3.715, 1.787, 17.545], [1.508, 5.496, 11.216], [7.474, 10.621, 14.809], [6.109, 5.585, 13.628], [4.677, 0.991, 15.844], [4.645, 7.028, 15.466], [5.967, 10.206, 15.101], [3.597, 10.436, 19.504], [0.744, 9.103, 17.221], [7.698, 4.052, 15.584], [9.945, 2.916, 14.555], [10.503, 1.465, 13.543], [10.009, 9.357, 15.822], [3.215, 5.764, 14.45], [2.128, 10.572, 12.448]]}, "run_times": ["melt and quench of 2 cells with the learned potential PET-MAD, 64 runs (166 atoms): 2,324 to 5,666 s each on 4 vCPUs (AMD EPYC, Intel Xeon).", "r²SCAN relaxation, 128 runs (166 atoms): 115 to 806 s each on 16 vCPUs (AMD EPYC, Intel Xeon).", "HSE06 single point, 4 runs (166 atoms): 637 to 804 s each on 16 vCPUs (AMD EPYC, Intel Xeon)."]}